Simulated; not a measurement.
{"formula": "Ag2H2P2O7", "space_group": "Fddd", "property": "elastic stiffness", "method": {"name": "r²SCAN, from the stresses under small strains with the atoms relaxed, at 0 K", "program": "dft", "known_error": "In our tests of r²SCAN on semiconductors and insulators without moments, the bulk modulus was typically 6% from the measured one (167 crystals), and the shear modulus 4%, mostly too high (57)."}, "notes": ["The remaining notes are on the crystal's structure and ground state.", "r²SCAN puts Cu's and Ag's filled d levels too high, so such a compound's gap is typically 0.8 to 1.5 eV too narrow, and can close."], "caution": "Some of these results are doubtful; see the notes after them.", "values": {"bulk_modulus_GPa": null, "shear_modulus_GPa": null, "young_modulus_GPa": null, "poisson_ratio": null, "elastically_stable": null, "elastic_constants_GPa": null, "density_g_per_cm3": 4.35}, "structure": {"origin_choice": 2, "cell": {"a": 7.07, "b": 12.284, "c": 27.544}, "sites": [["Ag", "32h", 0.0225, 0.2668, 0.4236], ["H", "16f", 0.125, 0.4424, 0.125], ["H", "16g", 0.125, 0.125, 0.5102], ["P", "32h", 0.031, 0.0197, 0.3024], ["O", "16g", 0.125, 0.125, 0.2778], ["O", "32h", 0.0312, 0.0444, 0.7423], ["O", "32h", 0.075, 0.2862, 0.3341], ["O", "32h", 0.1081, 0.3088, 0.6682]], "relaxed_in": "r²SCAN", "starting_structure": "a measured one from the Crystallography Open Database"}, "ground_state": {"method": "r²SCAN", "program": "dft", "energy_above_hull_meV_per_atom": 0, "magnetic_order": "none"}, "notes_on_the_results": {"notes": ["A strain of about 1% moves atoms by up to 0.20 Å, and that cell ends about 4 meV per atom below the relaxed crystal. So the crystal is unstable, or only a small barrier keeps it from a lower structure, and there are no reliable elastic constants. Atoms of the site H2, counting that element's sites in the structure's order, move furthest, one of them roughly along [1−10], under the strain ε₁ = +1%, ε₄ = +1.5% (x along a and y in the plane of a and b).", "A linear fit to the stresses all the same gives, in GPa, C₁₁ = 87.4, C₁₂ = 73.8, C₁₃ = 54.8, C₂₂ = 118, C₂₃ = 42.7, C₃₃ = 92.6, C₄₄ = 11.4, C₅₅ = 2.7, C₆₆ = 27.2 (atoms relaxed under strains of about 1%, x along a and y in the plane of a and b). Hill's mean of those gives a bulk modulus of 70.3 GPa and a shear modulus of 12.4 GPa. These numbers may be far off, and don't count as results.", "That fit includes the lower structure's stress, so its numbers aren't this crystal's."]}, "run_times": {"this_property": ["r²SCAN relaxation in a fixed cell for the elastic constants, 6 runs (52 atoms, 48 k-points): from 2.2 min (15 steps) to 5.2 min (13 steps) on 16 vCPUs (Intel Xeon), summing to 19 min."]}}